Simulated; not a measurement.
{"formula": "EuWO4", "space_group": "I4_1/a", "property": "relaxed structure and ground state", "method": {"name": "r²SCAN0", "program": "our DFT code", "in_general": "The crystal is relaxed with density functional theory in our DFT code, a plane-wave PAW code, using r²SCAN0, a hybrid of r²SCAN with a quarter of exact exchange, with spin. DFT starts from a learned potential's guess (PET-MAD or PET-OMat) where that lies near the starting structure, and from the starting structure too where the guess goes far. A few collinear magnetic orders are tried wherever a moment survives, and the relaxation keeps the starting symmetry unless such an order lowers it. All this is at 0 K, for perfectly ordered crystals, without zero-point energy, spin–orbit coupling, a Hubbard U or long-range dispersion forces. Here r²SCAN relaxes each crystal first and searches its magnetic orders. r²SCAN0 then relaxes it again on a coarser k-mesh, and its energy is corrected to the usual mesh by the change that r²SCAN shows between the two. In HSE06, where we tested it, that leaves an error of about 2 meV per atom in an insulator, and up to 20 in a metal. Where both functionals give a crystal no moments and a gap of over 0.15 eV, and r²SCAN shows that the coarser mesh displaces its structure, that is corrected in the same way.", "caveats": ["With divalent europium a hybrid's gap can depend on the code. In HSE06, on the same structures of 18 such crystals, VASP's gap was 6 to about 75% narrower than that of our DFT code, with a median of 13%. The difference was mostly about 0.2 eV, so it matters most in narrow gaps. Our DFT code is probably nearer to HSE06's own result, since its all-electron and PAW gaps agreed within 3% in three such crystals, though no independent code has confirmed that."]}, "notes": ["Eu's 4f electrons are in the valence. Functionals often place such levels poorly, and we haven't tested r²SCAN0 on them."], "values": {"volume_Å3_per_atom": 14.47, "density_g_per_cm3": 7.65, "formation_energy_eV_per_atom": -2.804, "band_gap_eV": 3.14, "least_direct_gap_eV": 3.15, "magnetic_order": "ferromagnetic", "net_spin_moment_μB_per_formula_unit": 7.0, "largest_atomic_spin_moment_μB": 6.83}, "structure": {"origin_choice": 2, "cell": {"a": 5.41, "c": 11.862}, "sites": [["Eu", "4a", 0, 0.25, 0.125], ["W", "4b", 0, 0.25, 0.625], ["O", "16f", 0.1413, 0.0162, 0.7075]], "relaxed_in": "r²SCAN0", "starting_structure": "a calculated one from the Open Quantum Materials Database", "before_relaxation": {"space_group": "I4_1/a", "origin_choice": 2, "cell": {"a": 5.283, "c": 11.446}, "sites": [["Eu", "4a", 0, 0.25, 0.125], ["W", "4b", 0, 0.25, 0.625], ["O", "16f", 0.154, 0.0097, 0.7117]]}}, "notes_on_the_results": {"notes": ["Relaxed EuWO₄: space group I4_1/a, 12 atoms in the primitive cell, 14.47 Å³ per atom, 7.65 g/cm³", "Neighbours: Eu has 8 O (4 at 2.57 and 4 at 2.61 Å) [EuO₈ triangular dodecahedron]. W has 4 O at 1.77 Å [WO₄ tetrahedron]. O has 1 W at 1.77 Å and 2 Eu at 2.57 and 2.61 Å. The shortest Eu–W distance is 3.83 Å.", "Formation energy: −2.804 eV per atom, from distorted bcc Eu (space group Cmme, antiferromagnetic in the lowest state that our search found in r²SCAN0), bcc W (space group Im-3m) and O₂ molecules.", "Magnetism: ferromagnetic, with a net moment of 7.00 μB per formula unit (μ₀M = 0.940 T). The moments within atomic spheres, whose radii are about 0.4 of each atom's shortest bond and so grow with it, are Eu 6.83 μB. r²SCAN searched the magnetic orders from six collinear starts, and its best with opposed spins was then relaxed in r²SCAN0 too. In r²SCAN0 that lies 0.2 meV per Eu above parallel spins, which is too little to rank them. In r²SCAN itself, the best order with opposed spins lies 4.7 meV per Eu above parallel spins.", "r²SCAN had relaxed the crystal to 14.15 Å³ per atom.", "Band gap (r²SCAN0): 3.14 eV, indirect, from the zone-boundary point k = (0.5, 0.5, 0) to Γ. Both edges belong to the majority spin. The least direct gap within one spin is 3.15 eV, at Γ. On this structure r²SCAN's gap is 0.45 eV, and direct. Here k is in the reciprocal axes of the conventional cell."]}, "run_times": {"this_calculation": ["The learned potential PET-OMat, first guess at the structure, which DFT may not use (12 atoms): 13 s on 4 vCPUs (AMD EPYC).", "Our DFT code, r²SCAN single point, 6 runs (12 atoms, spin-polarised): from 13 s to 45 s (both of those: 75 k-points, light settings) on 4 vCPUs, summing to 2.5 min.", "Our DFT code, r²SCAN single point, 9 runs (spin-polarised): from 8 s (12 atoms, 245 k-points) to 78 s (24 atoms, 120 k-points) on 16 vCPUs, summing to 4.2 min.", "Our DFT code, r²SCAN relaxation (12 atoms, 128 k-points, spin-polarised, 6 steps): 29 s on 16 vCPUs (AMD EPYC).", "Our DFT code, r²SCAN0 single point, 5 runs (spin-polarised): from 56 s (12 atoms, 4×4×4 k-mesh) to 7.2 min (24 atoms, 32 k-points) on 16 vCPUs (AMD EPYC), summing to 18 min.", "Our DFT code, PBEsol+U single point, 2 runs (spin-polarised): 7 s (12 atoms, 16 k-points) and 16 s (24 atoms, 8 k-points) on 4 vCPUs (Intel Xeon).", "Our DFT code, r²SCAN0 relaxation, 2 runs (spin-polarised, 6 steps): 8.3 min (12 atoms, 4×4×4 k-mesh) and 29 min (24 atoms, 32 k-points) on 16 vCPUs.", "Our DFT code, r²SCAN single point with band energies, 2 runs (12 atoms, 245 k-points, spin-polarised): 22 s (bands at 98 k-points) and 31 s (bands at 18 k-points) on 16 vCPUs.", "Our DFT code, r²SCAN0 single point with band energies (12 atoms, 4×4×4 k-mesh, bands at 2 k-points, spin-polarised): 82 s on 16 vCPUs (AMD EPYC).", "Together these used 17 vCPU-hours."]}}